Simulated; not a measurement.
{"property": "hyperfine couplings of a paramagnetic defect, as ESR and ENDOR would see them", "host": "4H-SiC", "formula": "SiC", "defect": "Al on a site of Si next to O on a site of C", "symbol": "Al_Si–O_C", "charge": 0, "spin_S": "1/2", "lies_on": "the hexagonal site of C and the quasi-cubic site of Si", "method": "Every coupling is calculated by DFT, and not measured, in the plane-wave PAW program VASP 6.6.1 (a patched build), with the tensors as in Szász, Hornos, Marsman and Gali (Phys. Rev. B 88, 075202). Each is under its method's name: the screened hybrid HSE06; DD-PBE0, an unscreened hybrid with a share of 1/ε∞ = 0.151 of exact exchange (with ε∞ from r²SCAN in our DFT code); the meta-GGA r²SCAN; or the GGA PBEsol. With less exact exchange a trapped carrier tends to spread further. The cell has 160 sites, on r²SCAN's lattice from our DFT code, with the Γ point alone, a cutoff of 400 eV and the PAW files Al_GW, C, O and Si_GW. The starting structure and the spin came from an earlier search over sites, shapes and spins, in r²SCAN and HSE06 in our DFT code. HSE06 relaxed it at that spin, aiming at forces under 0.05 eV/Å. Each method was then made self-consistent at that one structure and spin, from HSE06's orbitals. To show the one k-point's error, which is probably smaller in the hybrids, PBEsol was also run on a 2×2×2 Monkhorst–Pack mesh. The contact term includes VASP's perturbative term for the core's polarisation at C and O, which VASP finds with a GGA's potential in every method. It leaves out the frozen core's polarisation at Al and Si. The calculation is scalar-relativistic, with no spin–orbit coupling, and so has no g shift and no orbital term. It has no vibrations either. Nuclear spins, moments and abundances are from EasySpin's table, after Stone (IAEA INDC(NDS)-0658 and 0650).", "lab_check": "For nuclei other than transition-metal guests' own, the method passed its check against 73 measured couplings of 45 centres: HSE06's median error in a coupling's size was 7%, with 65 within 30%. DD-PBE0's was 7%, r²SCAN's 10% and PBEsol's 19%. HSE06's median error in 16 measured quadrupole couplings' sizes was 8%, and 58 of 71 centres had the point group of their source's model. Signs weren't checked, and many of the measured values were read from abstracts or from others' tables. Another 8 measured centres have no finished calculation.", "known_error": "In tests in HSE06 on a few centres, the largest coupling of the atom with the most spin changed by up to 7% in a cell twice as large (5 centres, in SiC, AlN, Si₃N₄ and HfO₂), by up to 3% with a higher cutoff and finer grids (9 centres), and by under 1% when relaxed further (10). In the first two of those tests, weaker couplings changed by up to 11% and 6%. All of those were at the Γ point. For five more centres in smaller cells of InGaZnO₄, In₂O₃ and ZnO, three of them at a mean-value point, the higher cutoff and finer grids changed none by over 4%. In narrower gaps the spin reaches further, and the errors are larger: for Se⁺ in Si, in PBEsol, 512 sites on a mesh changed the nearest Si's coupling by about 20%, and a weaker one by over a factor of two. Each PAW file was tested on a few small radicals or free ions, against all-electron X2C in PySCF in the same functional, with the coupling's operator by our own code. Each isotope below has VASP's error in a for the worst test with s-like spin, and for the worst with pure p or d spin, whose a comes from polarisation alone, where there was such a test. Those errors are percentages of the all-electron HSE06 value, and a positive one lies on the side away from zero. With p or d spin, much of r²SCAN's and PBEsol's difference from HSE06 in a is this error in the core's treatment, so b and the atoms' spins compare the functionals more fairly. The field gradients weren't tested in that way. Quadrupole couplings of B, Zn, Ga, Ge and In may be somewhat off. Searching 61 defects again, with three times the random moves, found a lower state at 7 of their 183 stable charges (4%).", "definitions": "Couplings are for H = S·A·I, with the state's whole spin S, and include the sign of the isotope's magnetic moment. The isotropic part a is the contact term. The axial part b is half of the dipolar principal value of largest size, so an axial tensor has a + 2b along its axis and a − b across it. At g = 2, 28.0 MHz splits a line by 1 mT. Vzz is the electric field gradient's principal value of largest size, and η is |Vxx − Vyy|/|Vzz|. In the methods other than HSE06, b and Vzz are from the principal values whose axes lie nearest to HSE06's. An atom's spin is the net spin, in electrons, of all the space that is nearer to it than to any other atom, so a vacancy's is shared among its neighbours. The parts by angular momentum are those within its PAW sphere, which misses much of a diffuse orbital and can take in some of a neighbour's. Places are in Å from the defect's middle. They and the axes are in the Cartesian frame of the primitive cell below. A small v is a vacancy.", "notes": ["The quadrupole coupling of Al may be somewhat too small, through its PAW file."], "structure_in_HSE06": {"in_words": "One Al lies on a 4-fold site of Si, with 1 O at 1.94 Å and 3 C at 1.95 to 1.97 Å. One O lies 0.45 Å from a 4-fold site of C, with 2 Si at 1.77 to 1.78 Å and 1 Al at 1.94 Å. Those two atoms are 1.94 Å apart.", "atoms_as_element_x_y_z_spin": ["Al 0.18 0.86 0.42 0.02", "O -0.18 -0.86 -0.42 0.11", "Si 0.13 -0.93 -2.16 0.01", "Si -1.42 -1.83 0.40 0.02", "C -1.42 1.76 -0.22 0.00", "C 1.81 1.73 -0.22 0.00", "C 0.21 0.80 2.38 0.01", "Si 1.96 -1.93 0.55 0.45"]}, "spin_on_all_atoms_by_element": {"HSE06": {"Al": 0.02, "C": 0.2, "O": 0.11, "Si": 0.67}, "DD-PBE0": {"Al": 0.02, "C": 0.2, "O": 0.1, "Si": 0.67}, "r²SCAN": {"Al": 0.02, "C": 0.19, "O": 0.1, "Si": 0.69}, "PBEsol": {"Al": 0.02, "C": 0.23, "O": 0.1, "Si": 0.65}, "PBEsol on the mesh": {"Al": 0.03, "C": 0.24, "O": 0.1, "Si": 0.64}}, "isotopes": {"¹⁷O": {"I": "5/2", "γ/2π_MHz/T": -5.774, "Q_barn": -0.0256, "natural_abundance_percent": 0.038, "tests_on_radicals": {"with s-like spin": {"all_electron_a_in_HSE06_MHz": -275, "VASP's_error_percent": {"HSE06": 3, "r²SCAN": 15, "PBEsol": 6}}, "with pure p spin": {"all_electron_a_in_HSE06_MHz": -58.8, "VASP's_error_percent": {"HSE06": 5, "r²SCAN": 69, "PBEsol": 19}}, "VASP's_error_in_b_in_HSE06_percent": 2}}, "²⁷Al": {"I": "5/2", "γ/2π_MHz/T": 11.103, "Q_barn": 0.1466, "natural_abundance_percent": 100.0, "tests_on_radicals": {"with s-like spin": {"all_electron_a_in_HSE06_MHz": 640, "VASP's_error_percent": {"HSE06": -1, "r²SCAN": -5, "PBEsol": 0}}, "with pure p spin": {"all_electron_a_in_HSE06_MHz": -118, "VASP's_error_percent": {"HSE06": 4, "r²SCAN": 11, "PBEsol": -4}}, "VASP's_error_in_b_in_HSE06_percent": 0}}, "²⁹Si": {"I": "1/2", "γ/2π_MHz/T": -8.465, "natural_abundance_percent": 4.6832, "tests_on_radicals": {"with s-like spin": {"all_electron_a_in_HSE06_MHz": -416, "VASP's_error_percent": {"HSE06": 1, "r²SCAN": -5, "PBEsol": 2}}, "with pure p spin": {"all_electron_a_in_HSE06_MHz": -145, "VASP's_error_percent": {"HSE06": 3, "r²SCAN": -15, "PBEsol": 8}}, "VASP's_error_in_b_in_HSE06_percent": -1}}, "¹³C": {"I": "1/2", "γ/2π_MHz/T": 10.708, "natural_abundance_percent": 1.07, "tests_on_radicals": {"with s-like spin": {"all_electron_a_in_HSE06_MHz": 288, "VASP's_error_percent": {"HSE06": 1, "r²SCAN": 9, "PBEsol": 5}}, "with pure p spin": {"all_electron_a_in_HSE06_MHz": 83.2, "VASP's_error_percent": {"HSE06": 5, "r²SCAN": 40, "PBEsol": 19}}, "VASP's_error_in_b_in_HSE06_percent": 3}}}, "about_the_shells": "No symmetry was imposed on the runs. The approximate point group has those of the crystal's operations that keep the nearby atoms within 0.07 Å (0.2 Å in a flexible network, if its bonds match), and the main spins and their couplings within 15%, in HSE06 or on a mesh if one was run. Spins and tensors are averaged over it, since the supercell and its k-point often have less symmetry than the defect. Where they split like nuclei by more than that, the group found is too low. A shell is the nuclei of one element that lie about as far from the defect's middle and whose principal values match within about 5% of the largest, by symmetry or by chance. Its values are their mean, and its place, neighbours and axis are those of one of them. Only the defect's own atoms, those with the most spin and the most strongly coupled are given, and none that lies nearly as close to the defect's image in the next cell. The values are for one frozen structure, whose spin can be gathered on fewer atoms than ESR finds. A real centre that hops or tunnels between like distortions shows their average, and one on another of the host's sites may differ.", "approximate_point_group": "C1", "shells": [{"nucleus": "¹⁷O", "count": 1, "role": "the defect's own", "place_Å": "-0.18 -0.86 -0.42", "from_the_nearest_atom_with_the_most_spin_Å": 2.58, "neighbours": "2 Si at 1.77 to 1.78 Å and 1 Al at 1.94 Å", "spin_on_each_atom": {"HSE06": 0.106, "DD-PBE0": 0.102, "r²SCAN": 0.104, "PBEsol": 0.095, "PBEsol on the mesh": 0.097}, "spin_in_its_sphere_in_HSE06": {"s": 0.018, "p": 0.042}, "isotropic_a_MHz": {"HSE06": -169, "DD-PBE0": -167, "r²SCAN": -169, "PBEsol": -162, "PBEsol on the mesh": -155}, "core's_part_of_a_in_HSE06_MHz": 4.49, "axial_b_MHz": {"HSE06": -9.15, "DD-PBE0": -8.74, "r²SCAN": -9.33, "PBEsol": -7.58, "PBEsol on the mesh": -8.41}, "principal_values_in_HSE06_MHz": [-187, -160, -160], "axis_of_b_in_HSE06": "0.81 -0.35 0.48", "quadrupole_coupling_eQVzz/h_MHz": {"HSE06": 4.86, "DD-PBE0": 4.7, "r²SCAN": 4.74, "PBEsol": 4.23, "PBEsol on the mesh": 4.26}, "η_in_HSE06": 0.82}, {"nucleus": "²⁷Al", "count": 1, "role": "the defect's own", "place_Å": "0.18 0.86 0.42", "from_the_nearest_atom_with_the_most_spin_Å": 3.31, "neighbours": "1 O at 1.94 Å and 3 C at 1.95 to 1.97 Å", "spin_on_each_atom": {"HSE06": 0.022, "DD-PBE0": 0.023, "r²SCAN": 0.02, "PBEsol": 0.024, "PBEsol on the mesh": 0.025}, "spin_in_its_sphere_in_HSE06": {"p": 0.003, "d": 0.001}, "isotropic_a_MHz": {"HSE06": 1.15, "DD-PBE0": 1.93, "r²SCAN": 3.03, "PBEsol": 4.5, "PBEsol on the mesh": 3.14}, "axial_b_MHz": {"HSE06": 1.73, "DD-PBE0": 1.81, "r²SCAN": 1.56, "PBEsol": 1.96, "PBEsol on the mesh": 2.12}, "principal_values_in_HSE06_MHz": [4.6, -1.09, -0.06], "axis_of_b_in_HSE06": "-0.13 0.95 0.29", "quadrupole_coupling_eQVzz/h_MHz": {"HSE06": 17.0, "DD-PBE0": 16.9, "r²SCAN": 16.5, "PBEsol": 16.4, "PBEsol on the mesh": 16.4}, "η_in_HSE06": 0.17}, {"nucleus": "²⁹Si", "count": 1, "role": "the one with the most spin in HSE06", "place_Å": "1.96 -1.93 0.55", "neighbours": "3 C at 1.85 to 1.86 Å", "spin_on_each_atom": {"HSE06": 0.451, "DD-PBE0": 0.431, "r²SCAN": 0.461, "PBEsol": 0.37, "PBEsol on the mesh": 0.376}, "spin_in_its_sphere_in_HSE06": {"s": 0.042, "p": 0.194, "d": -0.001}, "isotropic_a_MHz": {"HSE06": -357, "DD-PBE0": -329, "r²SCAN": -409, "PBEsol": -274, "PBEsol on the mesh": -264}, "axial_b_MHz": {"HSE06": -64.0, "DD-PBE0": -61.6, "r²SCAN": -64.7, "PBEsol": -53.6, "PBEsol on the mesh": -54.6}, "principal_values_in_HSE06_MHz": [-485, -293, -292], "axis_of_b_in_HSE06": "0.81 -0.48 0.33"}, {"nucleus": "²⁹Si", "count": 1, "place_Å": "4.86 -1.84 0.45", "from_the_nearest_atom_with_the_most_spin_Å": 2.9, "neighbours": "4 C at 1.87 to 1.89 Å", "spin_on_each_atom": {"HSE06": 0.029, "DD-PBE0": 0.03, "r²SCAN": 0.028, "PBEsol": 0.029, "PBEsol on the mesh": 0.03}, "spin_in_its_sphere_in_HSE06": {"s": 0.004, "p": 0.004, "d": 0.007}, "isotropic_a_MHz": {"HSE06": -40.5, "DD-PBE0": -39.6, "r²SCAN": -42.1, "PBEsol": -36.8, "PBEsol on the mesh": -42.0}, "axial_b_MHz": {"HSE06": -2.24, "DD-PBE0": -2.14, "r²SCAN": -2.4, "PBEsol": -1.82, "PBEsol on the mesh": -1.99}, "principal_values_in_HSE06_MHz": [-44.9, -38.8, -37.7], "axis_of_b_in_HSE06": "-0.40 0.75 -0.53"}, {"nucleus": "²⁹Si", "count": 1, "place_Å": "3.31 -2.74 2.99", "from_the_nearest_atom_with_the_most_spin_Å": 2.9, "neighbours": "4 C at 1.87 to 1.89 Å", "spin_on_each_atom": {"HSE06": 0.031, "DD-PBE0": 0.031, "r²SCAN": 0.03, "PBEsol": 0.03, "PBEsol on the mesh": 0.033}, "spin_in_its_sphere_in_HSE06": {"s": 0.003, "p": 0.004, "d": 0.008}, "isotropic_a_MHz": {"HSE06": -30.0, "DD-PBE0": -28.3, "r²SCAN": -30.7, "PBEsol": -23.3, "PBEsol on the mesh": -26.4}, "axial_b_MHz": {"HSE06": -2.27, "DD-PBE0": -2.14, "r²SCAN": -2.42, "PBEsol": -1.74, "PBEsol on the mesh": -1.95}, "principal_values_in_HSE06_MHz": [-34.5, -28.4, -27.1], "axis_of_b_in_HSE06": "0.83 -0.51 -0.24"}, {"nucleus": "²⁹Si", "count": 1, "place_Å": "3.30 -4.50 0.45", "from_the_nearest_atom_with_the_most_spin_Å": 2.9, "neighbours": "4 C at 1.87 to 1.89 Å", "spin_on_each_atom": {"HSE06": 0.028, "DD-PBE0": 0.029, "r²SCAN": 0.026, "PBEsol": 0.029, "PBEsol on the mesh": 0.026}, "spin_in_its_sphere_in_HSE06": {"s": 0.003, "p": 0.004, "d": 0.006}, "isotropic_a_MHz": {"HSE06": -30.1, "DD-PBE0": -29.1, "r²SCAN": -31.0, "PBEsol": -26.0, "PBEsol on the mesh": -27.7}, "axial_b_MHz": {"HSE06": -1.88, "DD-PBE0": -1.81, "r²SCAN": -2.02, "PBEsol": -1.57, "PBEsol on the mesh": -1.4}, "principal_values_in_HSE06_MHz": [-33.9, -28.7, -27.8], "axis_of_b_in_HSE06": "0.83 0.04 0.55"}, {"nucleus": "¹³C", "count": 1, "place_Å": "3.30 -2.73 4.88", "from_the_nearest_atom_with_the_most_spin_Å": 4.6, "neighbours": "4 Si at 1.87 to 1.89 Å", "spin_on_each_atom": {"HSE06": 0.017, "DD-PBE0": 0.017, "r²SCAN": 0.018, "PBEsol": 0.018, "PBEsol on the mesh": 0.018}, "spin_in_its_sphere_in_HSE06": {"s": 0.003, "p": 0.008}, "isotropic_a_MHz": {"HSE06": 19.6, "DD-PBE0": 19.8, "r²SCAN": 21.0, "PBEsol": 19.8, "PBEsol on the mesh": 20.3}, "core's_part_of_a_in_HSE06_MHz": -1.24, "axial_b_MHz": {"HSE06": 1.57, "DD-PBE0": 1.59, "r²SCAN": 1.61, "PBEsol": 1.59, "PBEsol on the mesh": 1.64}, "principal_values_in_HSE06_MHz": [22.8, 18.1, 18.0], "axis_of_b_in_HSE06": "0.22 -0.13 0.97"}, {"nucleus": "¹³C", "count": 1, "place_Å": "1.78 -1.84 2.39", "from_the_nearest_atom_with_the_most_spin_Å": 1.85, "neighbours": "4 Si at 1.85 to 1.88 Å", "spin_on_each_atom": {"HSE06": 0.041, "DD-PBE0": 0.041, "r²SCAN": 0.037, "PBEsol": 0.042, "PBEsol on the mesh": 0.042}, "spin_in_its_sphere_in_HSE06": {"s": 0.001, "p": 0.009}, "isotropic_a_MHz": {"PBEsol": -0.2, "PBEsol on the mesh": 2.77}, "core's_part_of_a_in_HSE06_MHz": -2.08, "axial_b_MHz": {"HSE06": 3.67, "DD-PBE0": 3.67, "r²SCAN": 3.73, "PBEsol": 3.54, "PBEsol on the mesh": 3.39}, "principal_values_in_HSE06_MHz": [11.2, 0.28, 0.14], "axis_of_b_in_HSE06": "0.58 -0.39 0.71"}], "agreement_between_methods": {"about": "Each is against HSE06. The overlap is 1 − Σ|s − s′|/Σ(|s| + |s′|) over all atoms, and is 1 where their spins are the same. The counts and the mean are over the shells above that have a principal value of 5 MHz or more in HSE06, and the mean is of the changes' sizes, in the principal value whose axis lies nearest to that of HSE06's largest.", "DD-PBE0": {"overlap_of_the_atoms'_spins": 0.98, "shells_with_the_same_sign_of_a": "7 of 7", "same_strongest_shell": true, "mean_change_in_the_largest_principal_value_percent": 5}, "r²SCAN": {"overlap_of_the_atoms'_spins": 0.98, "shells_with_the_same_sign_of_a": "7 of 7", "same_strongest_shell": true, "mean_change_in_the_largest_principal_value_percent": 8}, "PBEsol": {"overlap_of_the_atoms'_spins": 0.91, "shells_with_the_same_sign_of_a": "6 of 7", "same_strongest_shell": true, "mean_change_in_the_largest_principal_value_percent": 16}}, "host_crystal": {"space_group": "P6_3mc", "primitive_cell_Å": ["3.0779 0.0000 0.0000", "-1.5390 2.6655 0.0000", "0.0000 0.0000 10.0772"], "supercell_matrix": [[0, 4, 0], [2, -1, -1], [-5, -2, 0]], "nearest_image_Å": 12.3}, "run_times": ["a rough start in PBEsol or PBEsol+U, an HSE06 relaxation, and the couplings in HSE06 and then in the three other methods, and in PBEsol on a mesh, in VASP (160 atoms): 2,996 s on 16 vCPUs (Intel Xeon)."]}